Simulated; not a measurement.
{"formula": "SrNi(CO3)2", "space_group": "R-3", "property": "band gap", "method": {"name": "HSE06, without phonons or spin–orbit coupling", "program": "dft", "known_error": "In our tests on 44 magnetic insulators of 3d metals, HSE06 missed the measured gap, mostly an edge of absorption, by 0.7 eV on average, and was usually too wide."}, "notes": ["Whether the gap is direct is judged in the zone of the magnetic cell, which is twice as large as the crystal's primitive cell and folds its bands.", "Excitations within a partly filled d shell can absorb light far below this gap.", "The remaining notes are on the crystal's structure and ground state.", "r²SCAN+U can choose the wrong magnetic order, or give one to a crystal that really has none."], "caution": "The crystal's structure or ground state is in some doubt; see the notes after the results.", "structure": {"cell": {"a": 4.88, "c": 16.553}, "sites": [["Sr", "3a", 0, 0, 0], ["Ni", "3b", 0, 0, 0.5], ["C", "6c", 0, 0, 0.2377], ["O", "18f", 0.0497, 0.2848, 0.2398]], "relaxed_in": "r²SCAN+U (U = 2.4 eV on Ni)", "starting_structure": "a calculated one from the Alexandria database"}, "values": {"band_gap_eV": 5.37, "gap_type": "indirect, but nearly direct", "least_direct_gap_eV": 5.38, "sizes_of_the_largest_moments_within_atomic_spheres_μB": {"Ni": 1.75}}, "ground_state": {"method": "r²SCAN+U", "program": "dft", "energy_above_hull_meV_per_atom": 27, "band_gap_eV": 4.06, "magnetic_order": "antiferromagnetic", "kind_of_order_is_decided_in_this_method": false}, "notes_on_the_results": {"notes": ["The remaining notes are on the crystal's structure and ground state.", "The magnetic order is undecided, since the lowest states are too close to rank with confidence.", "The gap depends on the order: in r²SCAN+U and on the same k-points, another state, with a net moment of 2.0 μB per formula unit, has a gap that is 0.16 eV narrower."]}, "run_times": {"this_property": ["HSE06 single point with band energies (20 atoms, 24 k-points, bands at 5 k-points, spin-polarised): 40 s on 16 vCPUs (AMD EPYC)."]}}